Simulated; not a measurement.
{"formula": "SrCaGa2N2", "space_group": "P4mm", "property": "electric field gradients and quadrupole couplings", "method": {"name": "r²SCAN", "program": "dft", "known_error": "In our tests on 74 crystals, 83 quadrupole couplings of various elements lay typically 10% from the measured ones, and within 25% four times in five, though small ones can be far off."}, "notes": ["The gradients are for atoms at rest. Vzz is the tensor's principal value of largest size. A coupling is the size of eQVzz/h, for the isotope's tabulated quadrupole moment Q (Stone, IAEA, INDC(NDS)-0833, 2021). A site's number counts its element's sites in the structure's order."], "caution": "Some of these results are doubtful; see the notes after them.", "structure": {"cell": {"a": 3.691, "c": 7.627}, "sites": [["Sr", "1a", 0, 0, 0], ["Ca", "1b", 0.5, 0.5, 0.3066], ["Ga", "1a", 0, 0, 0.5709], ["Ga", "1b", 0.5, 0.5, 0.7326], ["N", "1a", 0, 0, 0.3299], ["N", "1b", 0.5, 0.5, 0.9745]], "relaxed_in": "r²SCAN", "starting_structure": "a calculated one from the Open Quantum Materials Database"}, "values": {"sites": {"Sr": {"Vzz_1e21_V_per_m2": 6.48, "asymmetry": 0.0, "isotope": "87Sr", "quadrupole_coupling_size_MHz": 47.8, "highest_NQR_line_MHz": 7.97}, "Ca": {"Vzz_1e21_V_per_m2": 2.43, "asymmetry": 0.0, "isotope": "43Ca", "quadrupole_coupling_size_MHz": 2.4, "highest_NQR_line_MHz": 0.514}, "Ga1": {"Vzz_1e21_V_per_m2": -20.9, "asymmetry": 0.0, "Vzz_axis": "along c (towards a neighbouring N)", "isotope": "69Ga", "quadrupole_coupling_size_MHz": 86.3, "highest_NQR_line_MHz": 43.2}, "Ga2": {"Vzz_1e21_V_per_m2": -19.2, "asymmetry": 0.0, "Vzz_axis": "along c (towards a neighbouring N)", "isotope": "69Ga", "quadrupole_coupling_size_MHz": 79.4, "highest_NQR_line_MHz": 39.7}, "N1": {"Vzz_1e21_V_per_m2": 1.27, "asymmetry": 0.0, "isotope": "14N", "quadrupole_coupling_size_MHz": 0.626, "highest_NQR_line_MHz": 0.469}, "N2": {"Vzz_1e21_V_per_m2": 2.94, "asymmetry": 0.0, "isotope": "14N", "quadrupole_coupling_size_MHz": 1.45, "highest_NQR_line_MHz": 1.09}}}, "ground_state": {"method": "r²SCAN", "program": "dft", "energy_above_hull_meV_per_atom": 50, "magnetic_order": "none"}, "notes_on_the_results": {"notes": ["By Löwdin's projections, Ga1's p orbital along the axis of Vzz holds 0.67 electrons, and the two across it 0.57 each on average; Ga2's p orbital along the axis of Vzz holds 0.68 electrons, and the two across it 0.57 each on average. These counts move charge from anions to cations, so they compare only between sites with like neighbours, and to about 0.03 electron. In our tests an imbalance of under 0.2 electron followed the gradient poorly.", "At Sr, Ca, N1 and N2, a coarser mesh of k-points may change the gradient by up to a quarter, or by 0.04 × 10²¹ V/m² where it is small."]}, "run_times": {"this_property": ["r²SCAN single point with electric field gradients (6 atoms, 3,872 k-points): 11 s on 16 vCPUs (AMD EPYC).", "r²SCAN single point with electric field gradients (6 atoms, 1,728 k-points): 22 s on 4 vCPUs (AMD EPYC).", "r²SCAN single point (6 atoms, 968 k-points): 16 s on 4 vCPUs (AMD EPYC).", "Together these used 5.5 vCPU-minutes."]}}